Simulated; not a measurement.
{"formula": "Li2Mg2RuPdSn2", "space_group": "P-4m2", "property": "Mössbauer parameters", "of": {"nucleus": "119Sn"}, "method": {"name": "r²SCAN", "program": "dft", "known_error": "In our tests its isomer shifts missed 27 measured ones by 0.12 mm/s on average, and its splittings were typically a quarter off, and too large for tin(II)."}, "notes": ["The parameters are for atoms at rest. Velocities are for the γ ray of 23.87 keV. The splitting has the sign of eQVzz, for the excited level's tabulated quadrupole moment Q of −132 mb (Stone, IAEA, INDC(NDS)-0833, 2021).", "The isomer shift is against CaSnO₃ or SnO₂, from the density at the nucleus by a straight line that is fitted to the measured shifts of 27 sites. How well it ranks similar crystals hasn't been tested.", "Spin–orbit coupling is left out, which can move the gradients at and beside Sn. In our tests it moved some heavy elements' by next to nothing, and Bi's in Bi₂Se₃ by over half."], "structure": {"cell": {"a": 4.535, "c": 6.435}, "sites": [["Li", "1a", 0, 0, 0], ["Li", "1c", 0.5, 0.5, 0.5], ["Mg", "2g", 0, 0.5, 0.2501], ["Ru", "1b", 0.5, 0.5, 0], ["Pd", "1d", 0, 0, 0.5], ["Sn", "2g", 0, 0.5, 0.7615]], "relaxed_in": "r²SCAN", "starting_structure": "a calculated one from the Open Quantum Materials Database"}, "values": {"sites": {"Sn": {"isomer_shift_mm_per_s": 1.54, "quadrupole_splitting_mm_per_s": 0.66, "Vzz_1e21_V_per_m2": -7.27, "asymmetry": 0.78, "Vzz_axis": "at right angles to c"}}}, "ground_state": {"method": "r²SCAN", "program": "dft", "energy_above_hull_meV_per_atom": 12, "magnetic_order": "none"}, "notes_on_the_results": {"notes": ["By Löwdin's projections, Sn's valence shell holds 1.45 s and 3.54 p electrons, of which the p orbital along the axis of Vzz holds 1.18 electrons, and the two across it 1.18 each on average. These counts move charge from anions to cations, so they compare only between sites with like neighbours, and to about 0.03 electron. In our tests an imbalance of under 0.2 electron followed the gradient poorly. In a few test crystals an s electron was worth about +3.6 mm/s of shift, and a p electron −0.4."]}, "run_times": {"this_property": ["r²SCAN single point with electric field gradients (8 atoms, 2,916 k-points): 37 s on 16 vCPUs (Intel Xeon).", "r²SCAN single point with electric field gradients (8 atoms, 1,372 k-points): 50 s on 4 vCPUs (Intel Xeon).", "r²SCAN single point (8 atoms, 640 k-points): 39 s on 4 vCPUs (Intel Xeon).", "Together these used 16 vCPU-minutes."]}}